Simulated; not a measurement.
{"formula": "C13H13NO3", "space_group": "P2_1", "property": "band gap", "method": {"name": "HSE06, without phonons or spin–orbit coupling, but for the values that name the coupling", "program": "dft", "known_error": "In our tests on crystals of molecules or rare-gas atoms, HSE06's gap was 2 to 4.6 eV narrower than our G₀W₀'s and 3.8 narrower than one measured band gap, though 0.3 above one edge of absorption."}, "notes": ["Coordinates of k are in the reciprocal axes of the conventional cell."], "structure": {"cell": {"a": 8.068, "b": 6.274, "c": 10.548, "beta": 92.81}, "sites": [["C", "2a", 0.0209, 0.0055, 0.1557], ["C", "2a", 0.0522, 0.1573, 0.811], ["C", "2a", 0.0847, 0.8102, 0.1732], ["C", "2a", 0.0896, 0.2913, 0.4946], ["C", "2a", 0.1622, 0.5, 0.8316], ["C", "2a", 0.2785, 0.5234, 0.9495], ["C", "2a", 0.2976, 0.5216, 0.4205], ["C", "2a", 0.339, 0.3785, 0.3259], ["C", "2a", 0.3558, 0.2091, 0.8542], ["C", "2a", 0.3741, 0.7219, 0.4286], ["C", "2a", 0.4532, 0.4395, 0.2381], ["C", "2a", 0.4744, 0.1405, 0.7572], ["C", "2a", 0.4861, 0.7804, 0.34], ["H", "2a", -0.0042, 0.3021, 0.5647], ["H", "2a", 0.0299, 0.283, 0.3995], ["H", "2a", 0.0855, 0.1535, 0.1407], ["H", "2a", 0.166, 0.1498, 0.5138], ["H", "2a", 0.2134, 0.7629, 0.1723], ["H", "2a", 0.1994, 0.608, 0.7564], ["H", "2a", 0.2197, 0.459, 0.033], ["H", "2a", 0.2834, 0.2217, 0.3201], ["H", "2a", 0.3219, 0.6851, 0.9684], ["H", "2a", 0.3372, 0.0795, 0.9223], ["H", "2a", 0.3433, 0.8288, 0.5048], ["H", "2a", 0.4566, 0.4366, 0.6546], ["H", "2a", 0.4842, 0.3288, 0.1637], ["O", "2a", 0.0485, 0.962, 0.8103], ["O", "2a", 0.1862, 0.4808, 0.5091], ["O", "2a", 0.4186, 0.3968, 0.9181], ["N", "2a", 0.1937, 0.2777, 0.8011]], "relaxed_in": "r²SCAN+rVV10", "starting_structure": "a measured one from the Crystallography Open Database"}, "values": {"band_gap_eV": 4.18, "gap_type": "indirect, but nearly direct", "valence_top_at": "zone-boundary point k = (0.5, 0, −0.5)", "conduction_bottom_at": "zone-boundary point k = (0.5, 0, 0)", "least_direct_gap_eV": 4.19, "least_direct_gap_at": "zone-boundary point k = (0.5, 0, 0)", "band_gap_with_spin_orbit_eV": 4.18}, "ground_state": {"method": "r²SCAN+rVV10", "program": "dft", "energy_above_hull_meV_per_atom": 236, "band_gap_eV": 3.28, "magnetic_order": "none"}, "notes_on_the_results": {"notes": ["At their nearest, the two edges' k-points lie 0.30 Å⁻¹ apart.", "Spin–orbit coupling doesn't change the gap in r²SCAN on this structure, and so is taken not to change HSE06's.", "The remaining notes are on the crystal's structure and ground state.", "Its volume ends 7% smaller than in the measured structure from which it began. The calculation leaves out thermal and zero-point expansion."]}, "run_times": {"this_property": ["HSE06 single point with band energies (60 atoms, 12 k-points, bands at 6 k-points): 17 s on 16 vCPUs (AMD EPYC).", "r²SCAN single point, 2 runs (60 atoms): 5 s (18 k-points) and 10 s (72 k-points) on 16 vCPUs (AMD EPYC).", "r²SCAN single point with band energies, 2 runs (60 atoms, 18 k-points): 20 s (bands at 21 k-points) and 43 s (bands at 54 k-points) on 16 vCPUs (Intel Xeon).", "r²SCAN+SOC single point with band energies (60 atoms, 18 k-points, with a search for the band edges over many further k-points): 2.0 min on 16 vCPUs (Intel Xeon).", "Together these used 57 vCPU-minutes.", "Of these, the runs added for a study of the band edges with spin–orbit coupling (methods run: r²SCAN, r²SCAN+SOC) used 53 vCPU-minutes.", "A calculation may also rest on runs that weren't added for it."]}}